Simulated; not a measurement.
{"formula": "C12H16CuN4O4", "space_group": "P2_1/c", "property": "effective masses", "method": {"name": "r²SCAN+rVV10 without spin–orbit coupling or phonons, as the bare bands' conductivity masses, averaged over each edge's carriers at 300 K", "program": "The DFT code and BoltzTraP2 26.3.1"}, "notes": ["A carrier's mass is the harmonic mean over directions.", "The distance to the next band is the least at one k-point, among the states within 0.1 eV of the edge.", "A density-of-states mass is that of one band with both spins which would hold as many carriers.", "The moments are held in their order, which a real crystal may have lost at 300 K. Another order, even of nearly the same energy, can halve or double a heavy mass.", "Values are capped at 50 mₑ. A heavier mass is only rough, and the interpolation's noise can make it far too light.", "Coordinates of k are in the reciprocal axes of the conventional cell.", "The remaining notes are on the crystal's structure and ground state.", "r²SCAN binds monovalent Cu in oxides too weakly against divalent Cu and the metal, by about 0.1 eV for each Cu atom in our test against measurement. So it makes Cu₂O unstable against CuO and Cu, though the real one is stable.", "Without a U, the gap in r²SCAN+rVV10 of a compound with moments on an open d shell can be several times too narrow.", "r²SCAN+rVV10 can choose the wrong magnetic order, or give one to a crystal that really has none."], "caution": "Some of these results are doubtful; see the notes after them.", "values": {"electron_mass_mₑ": "over 50", "electron_masses_by_direction_mₑ": {"along a": 25, "normal to the ab plane": "over 50", "along b": "over 50"}, "electron_density_of_states_mass_mₑ": 16, "effective_density_of_conduction_states_at_300_K_per_cm3": 1.6e+21, "conduction_bottom_at": "near k = (0.17, 0, −0.53)", "distance_to_the_next_conduction_band_of_its_spin_eV": 0.0, "distance_to_the_conduction_bottom_of_the_other_spin_eV": 1.25, "hole_mass_mₑ": 4.0, "hole_masses_by_direction_mₑ": {"along a": 1.4, "normal to the ab plane": "over 50", "along b": "over 50"}, "hole_density_of_states_mass_mₑ": 4.9, "effective_density_of_valence_states_at_300_K_per_cm3": 2.7e+20, "valence_top_at": "Γ", "distance_to_the_next_valence_band_of_its_spin_eV": 0.0, "distance_to_the_valence_top_of_the_other_spin_eV": 0.33}, "structure": {"cell": {"a": 5.589, "b": 8.545, "c": 14.702, "beta": 104.73}, "sites": [["N", "4e", 0.1214, 0.0274, 0.1382], ["N", "4e", 0.3163, 0.5167, 0.7856], ["H", "4e", 0.0385, 0.7465, 0.3398], ["H", "4e", 0.1563, 0.0846, 0.5448], ["H", "4e", 0.2128, 0.1924, 0.3474], ["H", "4e", 0.1859, 0.0059, 0.6588], ["H", "4e", 0.2899, 0.6031, 0.0734], ["H", "4e", 0.3368, 0.6805, 0.6779], ["H", "4e", 0.3808, 0.5956, 0.9238], ["H", "4e", 0.4973, 0.7147, 0.8475], ["Cu", "2a", 0, 0, 0], ["C", "4e", 0.0765, 0.1501, 0.1919], ["C", "4e", 0.1984, 0.1249, 0.284], ["C", "4e", 0.2666, 0.5711, 0.6969], ["C", "4e", 0.2737, 0.0143, 0.6006], ["C", "4e", 0.4764, 0.5936, 0.8676], ["C", "4e", 0.4914, 0.5902, 0.5078], ["O", "4e", 0.2778, 0.6456, 0.5035], ["O", "4e", 0.3159, 0.1689, 0.9772]], "relaxed_in": "r²SCAN+rVV10", "starting_structure": "a measured one from the Crystallography Open Database"}, "ground_state": {"method": "r²SCAN+rVV10", "program": "dft", "energy_above_hull_meV_per_atom": 186, "magnetic_order": "ferromagnetic", "kind_of_order_is_decided_in_this_method": false}, "notes_on_the_results": {"notes": ["The conduction band comes within 0.02 eV of its bottom at Γ too.", "Electrons, whose edge lies at a point near k = (0.17, 0, −0.53): 25.3 mₑ along a, 930 normal to the ab plane and 1800 along b, with a harmonic mean of 73. Their band comes within 0.02 eV of that edge at Γ, where the gap counts as direct. Their density-of-states mass, that of one band with both spins which would hold as many carriers as all their valleys do, is 16.1 mₑ. At the edge's own wavevector, the next band of its spin lies 0.01 eV higher. Among the states within 0.1 eV of the edge, that vertical distance falls to zero. The other spin's edge lies about 1.25 eV higher.", "Holes, whose edge lies at Γ: 1.35 mₑ along a, 120 normal to the ab plane and 250 along b, with a harmonic mean of 3.98. Their density-of-states mass, that of one band with both spins which would hold as many carriers as all their valleys do, is 4.93 mₑ. At the edge's own wavevector, the next band of its spin lies 0.02 eV lower. Among the states within 0.1 eV of the edge, that vertical distance falls to zero. The other spin's edge lies about 0.33 eV lower.", "The gap of these bands, 1.42 eV, is well under HSE06's, 3.99, but HSE06 can overstate the gaps of such compounds, so either may be the nearer.", "The remaining notes are on the crystal's structure and ground state.", "Its volume ends 5% smaller than in the measured structure from which it began. The calculation leaves out thermal and zero-point expansion.", "The magnetic order is undecided, since the lowest states are too close to rank with confidence."], "on_the_method": {"known_error": "We have no test on magnets or on bands as narrow as its electrons' and holes', whose masses depend strongly on the functional, and whose real carriers often hop as small polarons."}}, "run_times": {"this_property": ["r²SCAN+rVV10 single point with band energies, 6 runs (74 atoms, 80 k-points, spin-polarised): from 46 s (bands at 1 k-point) to 3.6 min (bands at 320 k-points) on 16 vCPUs, summing to 13 min.", "BoltzTraP2, band interpolation and Boltzmann transport (74 atoms, 6 bands, 396 irreducible k-points): 3 s on 4 vCPUs (AMD EPYC).", "Together these used 3.4 vCPU-hours."]}}